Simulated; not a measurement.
{"formula": "LaTaON2", "space_group": "P1", "property": "relaxed structure and formation energy", "method": {"name": "r²SCAN", "program": "dft", "known_error": "On compounds other than oxides and halides in our tests, it missed measured formation enthalpies by 0.06 eV per atom and volumes by 1.6% on average. Its competing phases and elements may have used any of our builds. Put on one zero, their energies agreed within 0.13 meV per atom in nine of ten, but about one magnetic run in fifty ended in another state."}, "notes": ["A learned potential took the relaxation's first steps, and DFT finished it. No distortion of lower symmetry was looked for, except any that an order of spins or orbitals brings, so the crystal may be unstable against one.", "The values with spin–orbit coupling rest on a further run, with no atom moved. All the others leave it out.", "The hull is built from a list of measured and predicted phases of these elements, in the same method. Most of those were relaxed by a learned potential and then loosely by DFT, which in a few left the potential's cell as it was.", "In our tests the cohesive energies of 22 transition metals missed by 0.4 eV per atom on average, and a compound carries its elements' errors in proportion.", "A label such as La1 counts that element's sites, in the structure's order.", "The formation energy is relative to double hcp La, bcc Ta, O₂ molecules and N₂ molecules.", "The gap in r²SCAN is typically 20 to 30% too narrow, by our tests."], "caution": "Some of these results are doubtful; see the notes after them.", "structure": {"cell": {"a": 5.764, "b": 9.883, "c": 9.885, "alpha": 108.97, "beta": 90.03, "gamma": 90.04}, "sites": [["La", "1a", 0, 0, 0], ["La", "1a", 0.0024, 0.5029, 0.5033], ["La", "1a", 0.4836, 0.7467, 0.745], ["La", "1a", 0.4877, 0.2481, 0.2481], ["La", "1a", 0.4984, 0.4823, 0.9823], ["La", "1a", 0.5035, 0.9808, 0.4809], ["La", "1a", 0.9838, 0.234, 0.7333], ["La", "1a", 0.9869, 0.7385, 0.2375], ["Ta", "1a", 0.0036, 0.3776, 0.1215], ["Ta", "1a", 0.0071, 0.1151, 0.3694], ["Ta", "1a", 0.0065, 0.8656, 0.6061], ["Ta", "1a", 0.474, 0.1131, 0.872], ["Ta", "1a", 0.5042, 0.3621, 0.6047], ["Ta", "1a", 0.5064, 0.611, 0.3667], ["Ta", "1a", 0.5059, 0.8756, 0.1174], ["Ta", "1a", 0.9737, 0.612, 0.872], ["O", "1a", 0.2195, 0.7739, 0.9666], ["O", "1a", 0.252, 0.5351, 0.7283], ["O", "1a", 0.4013, 0.7437, 0.2345], ["O", "1a", 0.4048, 0.2597, 0.7489], ["O", "1a", 0.7157, 0.0161, 0.7074], ["O", "1a", 0.7541, 0.2535, 0.9483], ["O", "1a", 0.9011, 0.2314, 0.2217], ["O", "1a", 0.9049, 0.747, 0.7366], ["N", "1a", 0.057, 0.9985, 0.4926], ["N", "1a", 0.0614, 0.4971, 0.9909], ["N", "1a", 0.2098, 0.2773, 0.4809], ["N", "1a", 0.2102, 0.4823, 0.2694], ["N", "1a", 0.2207, 0.9862, 0.7662], ["N", "1a", 0.2442, 0.0184, 0.2228], ["N", "1a", 0.2471, 0.7348, 0.5146], ["N", "1a", 0.2566, 0.2334, 0.0173], ["N", "1a", 0.5562, 0.4927, 0.4879], ["N", "1a", 0.5625, 0.9901, 0.9827], ["N", "1a", 0.7102, 0.4984, 0.205], ["N", "1a", 0.7115, 0.2157, 0.4969], ["N", "1a", 0.7217, 0.7154, 0.9996], ["N", "1a", 0.7447, 0.7587, 0.461], ["N", "1a", 0.7445, 0.965, 0.2507], ["N", "1a", 0.7568, 0.4678, 0.7479]], "relaxed_in": "r²SCAN", "before_relaxation": {"source": "a calculated one from the Open Quantum Materials Database", "space_group": "P1", "cell": {"a": 5.756, "b": 9.887, "c": 9.888, "alpha": 108.97, "beta": 90.04, "gamma": 90}, "sites": [["La", "1a", 0, 0, 0], ["La", "1a", 0.0008, 0.5027, 0.5022], ["La", "1a", 0.4825, 0.7455, 0.7432], ["La", "1a", 0.4864, 0.2467, 0.2468], ["La", "1a", 0.4982, 0.4752, 0.9756], ["La", "1a", 0.5019, 0.973, 0.4722], ["La", "1a", 0.9829, 0.2278, 0.7264], ["La", "1a", 0.9851, 0.7323, 0.2317], ["Ta", "1a", 0.0022, 0.3738, 0.1175], ["Ta", "1a", 0.0052, 0.1118, 0.3659], ["Ta", "1a", 0.0048, 0.8623, 0.6026], ["Ta", "1a", 0.4731, 0.1093, 0.8677], ["Ta", "1a", 0.502, 0.3581, 0.6012], ["Ta", "1a", 0.5044, 0.6068, 0.3626], ["Ta", "1a", 0.5049, 0.8715, 0.1123], ["Ta", "1a", 0.9725, 0.608, 0.868], ["O", "1a", 0.2127, 0.7746, 0.9665], ["O", "1a", 0.2577, 0.534, 0.7265], ["O", "1a", 0.3979, 0.7435, 0.2355], ["O", "1a", 0.3999, 0.2569, 0.7478], ["O", "1a", 0.7095, 0.0095, 0.6991], ["O", "1a", 0.7593, 0.2483, 0.9419], ["O", "1a", 0.8971, 0.2258, 0.2169], ["O", "1a", 0.9007, 0.7399, 0.7315], ["N", "1a", 0.0609, 0.9952, 0.4898], ["N", "1a", 0.0645, 0.4945, 0.989], ["N", "1a", 0.2042, 0.2773, 0.4798], ["N", "1a", 0.2055, 0.4808, 0.2699], ["N", "1a", 0.2131, 0.9843, 0.7671], ["N", "1a", 0.2506, 0.0193, 0.2212], ["N", "1a", 0.2536, 0.7326, 0.5153], ["N", "1a", 0.2608, 0.2312, 0.0176], ["N", "1a", 0.5598, 0.4872, 0.4834], ["N", "1a", 0.5657, 0.9841, 0.977], ["N", "1a", 0.7049, 0.493, 0.1979], ["N", "1a", 0.7064, 0.2073, 0.4914], ["N", "1a", 0.7135, 0.7065, 0.9939], ["N", "1a", 0.7508, 0.7527, 0.4539], ["N", "1a", 0.7518, 0.9577, 0.2442], ["N", "1a", 0.7611, 0.4595, 0.7426]]}}, "values": {"formation_energy_eV_per_atom": -2.25, "energy_above_hull_meV_per_atom": 0, "cohesive_energy_eV_per_atom": 7.11, "band_gap_eV": 1.68, "gap_is_direct": true, "least_direct_gap_eV": 1.68, "density_g_per_cm3": 9.08, "volume_Å3_per_atom": 13.31, "magnetic_order": "none", "formation_energy_with_spin_orbit_eV_per_atom": -2.248, "band_gap_with_spin_orbit_eV": 1.64, "least_direct_gap_with_spin_orbit_eV": 1.64, "dimensions_of_bonding": 3, "is_polar": true, "nearest_neighbours_Å": {"Ta–N": 1.91, "Ta–O": 2.08, "La–O": 2.39, "La–N": 2.48}, "neighbours": {"La1": "4 O (2 at 2.50 to 2.66 and 2 at 3.02 to 3.06 Å) and 5 N at 2.53 to 3.00 Å [2 more N at 3.24 to 3.25 Å]", "La2": "8 N at 2.48 to 3.28 Å and 3 O (1 at 2.58, 1 at 2.80 and 1 at 3.23 Å) [1 more N at 3.38 Å]", "La3": "4 O (3 at 2.43 to 2.61 and 1 at 3.11 Å) and 5 N at 2.62 to 2.97 Å [2 more N at 3.18 to 3.22 Å]", "La4": "1 O at 2.40 Å and 8 N at 2.60 to 3.04 Å [1 more N at 3.17 Å]", "La5": "5 N at 2.48 to 2.94 Å and 4 O (2 at 2.63 to 2.67 and 2 at 3.00 to 3.07 Å) [2 more N at 3.25 to 3.29 Å]", "La6": "3 O (1 at 2.47, 1 at 2.84 and 1 at 3.19 Å) and 8 N (4 at 2.55 to 2.63 and 4 at 2.95 to 3.24 Å) [1 more N at 3.39 Å]", "La7": "3 O (1 at 2.44, 1 at 2.46 and 1 at 2.59 Å) and 6 N at 2.62 to 3.02 Å [1 more N at 3.22 Å]", "La8": "2 O at 2.39 and 3.12 Å and 9 N at 2.57 to 3.18 Å [1 more O at 3.38 Å]", "Ta1, Ta3, Ta5 and Ta7": "4 N at 1.91 to 2.11 Å and 2 O at 2.08 to 2.28 Å [TaN₄O₂ octahedron, uneven bonds, angles 83 to 96°]", "Ta2 and Ta6": "5 N at 1.95 to 2.18 Å and 1 O at 2.22 Å [TaN₅O octahedron, uneven bonds, angles 82 to 97°]", "Ta4 and Ta8": "3 N at 1.95 to 1.99 Å and 3 O at 2.10 to 2.21 Å [TaN₃O₃ octahedron, angles 81 to 95°]", "O1, O2, O4, O5, O6 and O7": "2 Ta at 2.08 to 2.28 Å and 3 La (2 at 2.40 to 2.67 and 1 at 3.06 to 3.23 Å)", "O3 and O8": "2 Ta at 2.09 to 2.22 Å and 3 La (1 at 2.39 to 2.43 and 2 at 2.80 to 3.02 Å)", "N1, N3, N5, N8, N9, N10, N13 and N16": "2 Ta at 1.95 to 2.10 Å (153 to 165° apart) and 3 La at 2.48 to 3.04 Å", "N2 and N11": "2 Ta at 1.95 to 2.08 Å (153 to 156° apart) and 3 La (1 at 2.48 to 2.52 and 2 at 2.79 to 3.02 Å)", "N4 and N12": "2 Ta (1 at 1.91 and 1 at 2.16 Å) (158 to 160° apart) and 3 La at 2.55 to 2.95 Å", "N6 and N14": "2 Ta at 2.00 to 2.11 Å (159 to 160° apart) and 3 La (2 at 2.55 to 2.61 and 1 at 3.08 Å)", "N7": "2 Ta at 1.91 and 2.17 Å (165° apart) and 4 La at 2.62 to 3.13 Å", "N15": "2 Ta at 1.91 and 2.18 Å (162° apart) and 3 La (1 at 2.61, 1 at 2.63 and 1 at 3.00 Å)"}, "shortest_distances_of_other_pairs_Å": {"La–Ta": 3.34, "Ta–Ta": 3.89, "La–La": 3.93}, "lowest_mixture_of_other_formulas": [{"formula": "La2TaON3", "space_group": "I4mm", "share_of_atoms": 0.509, "formation_energy_eV_per_atom": -2.111, "structure_is_from": "our own calculations"}, {"formula": "Ta3N5", "space_group": "Cmcm", "share_of_atoms": 0.291, "formation_energy_eV_per_atom": -1.274, "structure_is_from": "the Materials Project"}, {"formula": "La3TaO7", "space_group": "Cmcm", "share_of_atoms": 0.2, "formation_energy_eV_per_atom": -3.646, "structure_is_from": "the Materials Project"}], "energy_above_that_mixture_meV_per_atom": -75}, "measured": ["Measured on LaTaN2O (alloy, Imma): band gap 2.0 eV (optical measurement).", "Measured on LaTaON2 (monoclinic perovskite, C2/m): band gap 1.95 eV (powder, UV-vis diffuse reflectance).", "Measured on LaTaON2 (perovskite): optical gap 2.0 eV (powder, from absorption onset wavelength, diffuse reflectance).", "Measured on LaTaON2 (phase not stated): optical gap 2.0 eV (powder, diffuse reflectance onset)."], "notes_on_the_results": {"notes": ["Through its 1 to 4 O and 5 to 9 N, each La shares faces with 0 to 5 La and 2 to 6 Ta, edges with 1 to 6 La and 2 to 6 Ta, and corners with 6 to 10 La. Through its 1 to 3 O and 3 to 5 N, each Ta shares faces with 2 to 5 La, edges with 3 to 6 La, and corners with 6 Ta (Ta–N/O–Ta 145 to 165°).", "Learned potentials relaxed some other structures of this formula and put them higher, and DFT didn't calculate them, so one may still be lower. The nearest is in space group C2/m, and is estimated to lie about 50 meV per atom higher.", "The relaxed crystal is itself among the listed phases, one from OQMD.", "No moments survive from a start with parallel spins.", "The band gap is direct, at Γ."]}, "run_times": {"relaxation_and_ground_state": ["The learned potential PET-MAD, first guess at the structure, which DFT may not use (40 atoms): 27 s on 4 vCPUs (Intel Xeon).", "r²SCAN single point, 2 runs (40 atoms): 17 s (16 k-points, spin-polarised) and 74 s (80 k-points) on 16 vCPUs (Intel Xeon).", "r²SCAN single point (40 atoms, 12 k-points): 27 s on 4 vCPUs (Intel Xeon).", "r²SCAN relaxation (40 atoms, 16 k-points, 7 steps): 29 s on 16 vCPUs (Intel Xeon).", "r²SCAN single point with band energies, 3 runs (40 atoms, 16 k-points): from 33 s (bands at 15 k-points) to 69 s (bands at 106 k-points) on 16 vCPUs (Intel Xeon), summing to 2.5 min.", "r²SCAN+SOC single point with band energies (40 atoms, 12 k-points, bands at 14 k-points): 73 s on 16 vCPUs (Intel Xeon).", "Together these used 96 vCPU-minutes."]}}